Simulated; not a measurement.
{"formula": "SrTeS3", "space_group": "P2_1/m", "property": "band gap", "method": {"name": "HSE06, without phonons or spin–orbit coupling, but for the values that name the coupling", "program": "dft", "known_error": "In our tests on 27 semiconductors to which it gave under 1 eV, HSE06 missed the measured gap by 0.2 eV on average."}, "notes": ["The change that spin–orbit coupling makes to the gap is from HSE06 made self-consistent with it.", "In our tests on 16 gaps under 4 eV, HSE06 with the coupling was 0.2 eV narrower than measured on average, and it can be 1 eV narrower in an ionic crystal.", "Coordinates of k are in the reciprocal axes of the conventional cell."], "caution": "The crystal's structure or ground state is in some doubt; see the notes after the results.", "structure": {"cell": {"a": 7.777, "b": 3.961, "c": 8.25, "beta": 98.22}, "sites": [["Sr", "2e", 0.1599, 0.25, 0.2881], ["Te", "2e", 0.672, 0.25, 0.1709], ["S", "2e", 0.1185, 0.25, 0.9054], ["S", "2e", 0.5627, 0.25, 0.7941], ["S", "2e", 0.8179, 0.25, 0.4418]], "relaxed_in": "r²SCAN+rVV10", "starting_structure": "a calculated one from the Alexandria database"}, "values": {"band_gap_eV": 0.97, "gap_type": "direct", "valence_top_at": "zone-boundary point k = (0.5, 0, 0)", "conduction_bottom_at": "zone-boundary point k = (0.5, 0, 0)", "least_direct_gap_eV": 0.97, "band_gap_with_spin_orbit_eV": 0.91, "least_direct_gap_with_spin_orbit_eV": 0.91}, "ground_state": {"method": "r²SCAN+rVV10", "program": "dft", "energy_above_hull_meV_per_atom": 109, "band_gap_eV": 0.61, "band_gap_with_spin_orbit_eV": 0.56, "magnetic_order": "none"}, "notes_on_the_results": {"notes": ["The remaining notes are on the crystal's structure and ground state.", "The crystal lies 109 meV per atom above another structure of this formula, one built by analogy with a form of SrSnS₃, in space group P2_12_12_1."]}, "run_times": {"this_property": ["HSE06 single point with band energies, 2 runs (10 atoms): 14 s (18 k-points, bands at 1 k-point) and 28 s (72 k-points, bands at 4 k-points) on 16 vCPUs (Intel Xeon).", "HSE06+SOC single point with band energies (10 atoms, 18 k-points, bands at 1 k-point): 50 s on 16 vCPUs (Intel Xeon).", "Together these used 25 vCPU-minutes."]}}